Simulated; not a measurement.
{"formula": "Hf5B6", "space_group": "Cmmm", "property": "plasma frequency and Fermi velocity", "method": {"name": "r²SCAN", "program": "The DFT code and BoltzTraP2 26.3.1", "known_error": "In our tests on 28 metals, its plasma frequencies missed the measured ones by 13% in the median and were mostly too high, most of all in the magnets Fe and FeSn, at 1.7 and 2.6 times the measured."}, "notes": ["BoltzTraP2 interpolated the bands from 390 irreducible k-points. The sums over the Fermi surface are at 300 K, without spin–orbit coupling. The plasma frequency is Drude's, unscreened. All electrons are taken to have one mean free path λ, which isn't calculated. Correlations that make electrons heavier are left out."], "structure": {"cell": {"a": 3.194, "b": 23.787, "c": 3.496}, "sites": [["Hf", "2a", 0, 0, 0], ["Hf", "4i", 0, 0.3874, 0], ["Hf", "4j", 0, 0.1949, 0.5], ["B", "4i", 0, 0.2712, 0], ["B", "4j", 0, 0.0788, 0.5], ["B", "4j", 0, 0.4616, 0.5]], "relaxed_in": "r²SCAN", "starting_structure": "a calculated one, made by putting other elements into a structure from the Materials Project or the Crystallography Open Database and relaxing it with the learned potential PET-OMat"}, "values": {"plasma_frequency_eV": 4.25, "rms_fermi_velocity_1e5_m_per_s": 5.26, "resistivity_times_mean_free_path_1e-16_ohm_m2": 14.9, "lowest_plasma_frequency_eV": 2.8, "highest_plasma_frequency_eV": 6.02, "resistivity_times_mean_free_path_along_best_axis_1e-16_ohm_m2": 7.6, "resistivity_times_mean_free_path_along_worst_axis_1e-16_ohm_m2": 32.6}, "ground_state": {"method": "r²SCAN", "program": "dft", "energy_above_hull_meV_per_atom": 17, "magnetic_order": "none"}, "notes_on_the_results": {"notes": ["The plasma frequency is 6.02 eV along a, 3.18 along c and 2.80 along b, with a root mean square of 4.25.", "The resistivity times λ is 7.60 × 10⁻¹⁶ Ω m² along a, 25.3 along c and 32.6 along b, with a harmonic mean of 14.9."]}, "run_times": {"this_property": ["r²SCAN single point with band energies, 3 runs (11 atoms, 495 k-points): from 9 s (bands at 128 k-points) to 17 s (bands at 320 k-points) on 16 vCPUs (AMD EPYC), summing to 39 s.", "BoltzTraP2, band interpolation and Boltzmann transport, 2 runs (11 atoms, 5 bands): 5 s (128 irreducible k-points) and 6 s (390 irreducible k-points) on 4 vCPUs (AMD EPYC).", "Together these used 11 vCPU-minutes."]}}